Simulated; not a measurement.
{"step": "a step that breaks Ga138–H267 and N268–H271 and forms Ga137–N268 and H267–H271, which the search gave in place of Ga–H + NH₃ → Ga–NH₂ + H₂", "site": "a dangling bond on Ga, backed by three N", "place": "0.7 Å into the GaN from interface 1, the Ga face, (0001), of GaN under SiO₂", "stack": "SiO₂ on the polar faces of GaN", "model": "The clean cell has 266 atoms and is 11.5 × 11.5 Å in the plane. It repeats 12 Å of GaN and 13 Å of amorphous SiO₂, with no vacuum. In the plane the GaN has r²SCAN's lattice constant (a = 3.184 Å). The film is one small, fully bonded network of about 2.3 g/cm³, which stands in for the glass. Interface 1 has 12 Ga–O bonds to the film. Interface 2 has seven N–Si and four N–Ga bonds to the film, with four Ga atoms in the film beside it. Both faces' bonding was chosen by counting electrons, to fill every bond and to offset the crystal's polarisation. The cell has one threefold Ga atom and three threefold O atoms. The cell is one of 48 networks that were annealed by switching bonds under a model of springs, with six H atoms on chosen sorts of site. The learned potential PET-MAD relaxed the lowest, and r²SCAN chose among eight for a low energy, a clean gap, a small field in the channel and a usual density. The cell was aged until 47 anneals and pushes with PET-MAD proposed nothing that r²SCAN put 0.01 eV lower. r²SCAN then relaxed its atoms and its period. A real interface has many local structures, and this is only one.", "method": "Plane-wave PAW DFT in our DFT code, with waves that fade out about a cutoff of 510 eV and end at 561, the one k-point (¼, ¼, ¼) and 0.01 eV of Gaussian smearing. A model of springs sketched routes for this step, with its possible partners and the sides from which they meet. A learned potential followed those, and proposed 4 routes. The meta-GGA r²SCAN took a single point at each one's top, and relaxed the ends of the lowest 3, with all atoms free in a fixed lattice. It ran a climbing-image nudged elastic band of five inner images on 3 of them, and the one with about the lowest top is given, with a preference for the named bonds and for low ends. The screened hybrid HSE06 then relaxed that route's ends and band again. The values in the double range-separated hybrid HISS are single points on HSE06's structures. The values in r²SCAN+rVV10 and the GGA RPBE are single points on r²SCAN's structures. The periodic images of each stage's fitted dipole are removed by this study's own model of layered dielectrics. Every functional's start, top and end were solved with a search for lower electronic states. This is one step at one site of one model, and another mechanism can be lower. The energies have no vibrations, tunnelling or temperature.", "known_errors": "Against 10 measured activation energies of H₂'s reaction with dangling bonds and of the H's loss, with zero-point terms, HSE06 was 0.35 eV off on average (16% of their size). That missed our marks, but beat predicting no change between like cases. The others' mean misses were: HISS 0.36 eV (17%), r²SCAN 0.39 eV (18%). At the Si and Ge of a channel, its barriers counted from H₂ in the gas were on average 0.33 eV too low (21%), and its energies to free an H atom 0.48 eV too high (18%). Some of the measured barriers count from H₂ dissolved in the oxide, which could move that first error by 0.1 eV (6%) either way. Those are all in Si, SiGe, SiC or SiO₂, and no other material's, passivant's or step's energy was checked. In 162 cases drawn at random, a wider search from another seed found a top over 0.1 eV lower in r²SCAN for 11, by up to 1.05 eV (65% of its barrier). In 124 cases, VASP's r²SCAN barrier on the same structures differed by 0.01 eV on average (0.9%).", "notes": ["The path was begun for the named step, so a more direct one between these ends can be much lower."], "conventions": "The reaction energy is the end's less the start's. Each is this route's own local minimum, with the reactants or the products side by side, and their lowest form can lie well under it. Atoms keep their numbers in the clean stack, but for added ones and the site's own H, which follow those, and z runs across the layers. Each near atom is given in one periodic image, so a bond may cross the cell's edge. An IAO charge is an atom's charge in our DFT code's intrinsic atomic orbitals.", "bonds_in_HSE06": {"broken": ["Ga138–H267", "N268–H271"], "formed": ["Ga137–N268", "H267–H271"]}, "barrier_eV": {"HSE06": 1.63, "HISS": 1.71, "r²SCAN": 1.58, "r²SCAN+rVV10": 1.57, "RPBE": 1.57}, "reverse_barrier_eV": {"HSE06": 0.36, "HISS": 0.34, "r²SCAN": 0.35, "r²SCAN+rVV10": 0.36, "RPBE": 0.39}, "reaction_energy_eV": {"HSE06": 1.27, "HISS": 1.37, "r²SCAN": 1.22, "r²SCAN+rVV10": 1.22, "RPBE": 1.18}, "eV over the neutral passivated site alone and NH₃ in the gas": {"start": {"HSE06": -1.34, "HISS": -1.52, "r²SCAN": -1.57, "r²SCAN+rVV10": -1.84, "RPBE": -0.72}, "top": {"HSE06": 0.29, "HISS": 0.19, "r²SCAN": 0.0, "r²SCAN+rVV10": -0.27, "RPBE": 0.85}, "end": {"HSE06": -0.07, "HISS": -0.15, "r²SCAN": -0.35, "r²SCAN+rVV10": -0.63, "RPBE": 0.46}}, "agreement_of_the_functionals": {"spread_of_the_barrier": "0.14 eV, or 9% of HSE06's barrier", "all_give_the_reaction_energy_one_sign": true}, "paths": {"HSE06": {"distance_along_it_angstrom": [0.0, 0.88, 1.67, 2.45, 3.14, 3.77, 4.5], "uncorrected_energy_eV": [0.0, 0.12, 0.5, 1.63, 1.51, 1.33, 1.27], "lengths_angstrom": {"Ga137–N268": [3.31, 3.21, 3.05, 2.85, 2.5, 2.18, 2.07], "Ga138–H267": [1.54, 1.54, 1.56, 1.82, 1.98, 2.02, 2.04], "Ga138–N268": [3.57, 3.32, 3.08, 3.19, 3.27, 3.27, 3.25], "H267–H271": [2.2, 1.88, 1.43, 0.82, 0.77, 0.76, 0.76], "N268–H271": [1.02, 1.02, 1.06, 1.78, 2.21, 2.45, 2.62]}}, "r²SCAN": {"distance_along_it_angstrom": [0.0, 0.34, 1.3, 1.88, 2.51, 3.52, 4.41], "uncorrected_energy_eV": [0.0, 0.01, 0.23, 0.88, 1.57, 1.34, 1.22], "lengths_angstrom": {"Ga137–N268": [3.3, 3.26, 3.15, 2.97, 2.82, 2.29, 2.07], "Ga138–H267": [1.53, 1.53, 1.54, 1.61, 1.82, 2.01, 2.03], "Ga138–N268": [3.56, 3.49, 3.22, 3.06, 3.2, 3.27, 3.25], "H267–H271": [2.21, 2.12, 1.73, 1.22, 0.82, 0.76, 0.76], "N268–H271": [1.02, 1.02, 1.03, 1.18, 1.8, 2.36, 2.62]}}}, "hydrogen's_vibrations_in_r²SCAN": {"moving_atoms_with_all_others_held": ["H267", "H271"], "harmonic_modes_per_cm": {"start": [592, 643, 1033, 1240, 2119, 3300], "top": ["192i", 471, 922, 1081, 1291, 3192], "end": [266, 382, 470, 789, 905, 4086]}, "zero_point_energy_to_add_eV": {"barrier": {"H": -0.122, "D": -0.086}, "reverse_barrier": {"H": 0.004, "D": 0.003}, "reaction_energy": {"H": -0.126, "D": -0.089}}}, "rates": {"about": "Estimates as (kT/h) exp(−barrier/kT), with any zero-point term above, and with no entropy or tunnelling. They are for atoms that already lie as at that end, so the supply of a reactant isn't in them. A barrier under 0.15 eV has none, nor has a path with no top between its ends, or an end that is held or that lies over a dip. The isotope ratio is from the harmonic partition functions of the modes above. An error of 0.1 eV is a factor of 18 at 125 °C, and of 6 at 400 °C.", "forward at 125 °C": {"log10_per_second": {"HSE06": -6.2, "HISS": -7.2, "r²SCAN": -5.5, "r²SCAN+rVV10": -5.4, "RPBE": -5.4}, "spread_in_decades": 1.8, "rate_over_that_with_D_for_every_moving_H": 2.9}, "forward at 400 °C": {"log10_per_second": {"HSE06": 1.9, "HISS": 1.3, "r²SCAN": 2.2, "r²SCAN+rVV10": 2.3, "RPBE": 2.3}, "spread_in_decades": 1.0, "rate_over_that_with_D_for_every_moving_H": 2.0}, "reverse at 125 °C": {"log10_per_second": {"HSE06": 8.3, "HISS": 8.6, "r²SCAN": 8.4, "r²SCAN+rVV10": 8.3, "RPBE": 7.9}, "spread_in_decades": 0.7, "rate_over_that_with_D_for_every_moving_H": 1.5}, "reverse at 400 °C": {"log10_per_second": {"HSE06": 10.4, "HISS": 10.6, "r²SCAN": 10.5, "r²SCAN+rVV10": 10.4, "RPBE": 10.2}, "spread_in_decades": 0.4, "rate_over_that_with_D_for_every_moving_H": 1.6}}, "electrons_in_HSE06": {"gap of GaN, eV": 3.21, "start": {"iao_charges": {"H267": -0.14, "N268": -0.68, "H269": 0.34, "H270": 0.33, "H271": 0.32, "Ga138": 0.66}}, "top": {"iao_charges": {"H267": 0.0, "N268": -0.85, "H269": 0.31, "H270": 0.29, "H271": 0.16, "Ga138": 0.87}}, "end": {"iao_charges": {"H267": 0.1, "N268": -0.77, "H269": 0.33, "H270": 0.3, "H271": 0.06, "Ga138": 0.88}}}, "ends_in_HSE06": {"start": [{"atom": "H267", "bonds_angstrom": {"Ga138": 1.536}}, {"atom": "N268", "bonds_angstrom": {"H271": 1.019, "H270": 1.019, "H269": 1.023, "Ga136": 2.007}, "bond_angles_degrees": [103.6, 106.0, 106.7, 108.5, 114.9, 116.4]}, {"atom": "H269", "bonds_angstrom": {"N268": 1.023}}, {"atom": "H270", "bonds_angstrom": {"N268": 1.019}}, {"atom": "H271", "bonds_angstrom": {"N268": 1.019}}, {"atom": "Ga138", "bonds_angstrom": {"H267": 1.536, "N125": 1.944, "N124": 1.965, "N122": 1.968}, "bond_angles_degrees": [106.4, 106.6, 107.4, 111.6, 112.0, 113.0]}], "end": [{"atom": "H267", "bonds_angstrom": {"H271": 0.764}}, {"atom": "N268", "bonds_angstrom": {"H270": 1.014, "H269": 1.021, "Ga136": 2.013, "Ga137": 2.067}, "bond_angles_degrees": [90.7, 104.1, 104.7, 105.8, 123.0, 126.2]}, {"atom": "H269", "bonds_angstrom": {"N268": 1.021}}, {"atom": "H270", "bonds_angstrom": {"N268": 1.014}}, {"atom": "H271", "bonds_angstrom": {"H267": 0.764}}, {"atom": "Ga138", "bonds_angstrom": {"N124": 1.872, "N125": 1.878, "N122": 1.892}, "bond_angles_degrees": [113.7, 116.6, 120.9]}]}, "near_atoms_in_HSE06_angstrom": {"start": {"H271": [-0.52, -1.22, 0.66], "H267": [0.26, 0.72, 0.0], "N268": [-1.32, -1.79, 0.38], "H270": [-2.04, -1.63, 1.08], "Ga138": [0.26, 0.77, -1.53], "O266": [0.88, -0.37, 2.02], "H269": [-1.08, -2.78, 0.5], "O151": [2.33, -1.21, -0.07], "N122": [-1.54, 0.24, -2.13], "Si198": [-0.11, 0.75, 2.68], "N124": [1.51, -0.49, -2.35], "Ga136": [-1.88, -1.58, -1.54], "Ga137": [1.27, -2.23, -1.63], "O226": [-1.63, 0.19, 2.48], "Si191": [2.36, -0.86, 1.53], "O259": [0.2, 2.21, 2.06], "N125": [0.75, 2.54, -2.19], "N121": [-0.52, -2.88, -2.09], "H155": [-0.83, 3.68, 0.01], "O229": [2.18, 3.15, 0.53], "Ga141": [-0.59, 3.75, -1.51], "Si189": [-3.22, -0.1, 2.7], "O228": [-3.52, -1.61, 2.17], "Ga107": [-1.5, 0.22, -4.11], "O263": [1.23, -4.03, 1.77], "N93": [0.25, 0.76, -4.79], "O153": [-3.52, -3.42, 0.2], "Ga110": [0.73, 2.52, -4.11], "Ga142": [-0.96, -4.71, -1.44], "O154": [-0.69, -4.91, 0.36], "Si185": [-4.46, -2.46, 1.1], "Si178": [0.16, -5.25, 1.68]}, "top, those over 0.1 Å from the start": {"H271": [0.0, 0.0, 0.0], "N268": [-0.99, -1.47, 0.14], "H270": [-1.39, -0.94, 0.91], "Ga138": [0.21, 0.75, -1.81], "O266": [0.97, -0.32, 2.09], "H269": [-0.86, -2.39, 0.54], "Ga137": [1.17, -2.23, -1.54], "Si185": [-4.36, -2.48, 1.09]}, "end, those over 0.1 Å from the start": {"H271": [0.45, 0.61, 0.08], "H267": [0.16, 1.32, 0.07], "N268": [-0.51, -1.82, -0.04], "H270": [-0.39, -1.17, 0.72], "Ga138": [0.21, 0.74, -1.89], "O266": [1.0, -0.24, 2.05], "H269": [-0.72, -2.71, 0.43], "O151": [2.45, -1.04, 0.0], "N124": [1.46, -0.59, -2.3], "Ga136": [-1.87, -1.69, -1.51], "Ga137": [0.97, -2.25, -1.41], "O226": [-1.52, 0.19, 2.47], "Si191": [2.49, -0.76, 1.59], "N121": [-0.66, -3.02, -2.27], "H155": [-0.8, 3.56, 0.0], "Si189": [-3.11, -0.12, 2.68], "O228": [-3.41, -1.63, 2.18], "O263": [1.33, -4.02, 1.77], "O153": [-3.32, -3.33, 0.1], "O154": [-0.56, -4.94, 0.3], "Si185": [-4.29, -2.45, 1.07]}}, "other_routes_in_r²SCAN": ["Its top lies 0.25 eV over the given one's.", "Its top lies 0.25 eV over the given one's."], "run_times": ["r²SCAN relaxation in our DFT code (266 atoms): 59 s on 16 vCPUs (AMD EPYC).", "r²SCAN single point with a search for lower states in our DFT code, 4 runs (266 to 270 atoms): 152 to 228 s each on 16 vCPUs (AMD EPYC).", "sketches of the reaction's routes from a model of springs: 6 s on 2 vCPUs (AMD EPYC).", "searches for saddles and their ends with a learned potential, and not DFT (270 atoms): 151 s on one shared H100.", "r²SCAN single point in our DFT code, 4 runs (270 atoms): 50 to 100 s each on 16 vCPUs (AMD EPYC, Intel Xeon Platinum 8488C).", "r²SCAN relaxation of a reaction's end in our DFT code, 6 runs (270 atoms): 111 to 275 s each on 16 vCPUs (AMD EPYC, AMD EPYC 9755, Intel Xeon).", "r²SCAN elastic band in our DFT code, 3 runs (270 atoms): 1,584 to 2,302 s each on 16 vCPUs (AMD EPYC 9755, Intel Xeon 6975P-C).", "HSE06 relaxation in our DFT code (266 atoms): 371 s on 16 vCPUs (AMD EPYC).", "HSE06 single point with a search for lower states in our DFT code (266 atoms): 41 s on one H200.", "HSE06 relaxation of a reaction's end in our DFT code, 2 runs (270 atoms): 323 to 354 s each on 16 vCPUs (AMD EPYC, Intel Xeon).", "HSE06 elastic band in our DFT code (270 atoms): 2,508 s on 32 vCPUs (AMD EPYC).", "HSE06 single point with a search for lower states in our DFT code, 3 runs (270 atoms): 39 to 40 s each on one H100.", "HISS single point with a search for lower states in our DFT code, 3 runs (270 atoms): 55 to 56 s each on one H100.", "HISS single point with a search for lower states in our DFT code (266 atoms): 93 s on one H200.", "RPBE single point with a search for lower states in our DFT code, 4 runs (266 to 270 atoms): 117 to 166 s each on 16 vCPUs (AMD EPYC, Intel Xeon).", "r²SCAN+rVV10 single point with a search for lower states in our DFT code, 4 runs (266 to 270 atoms): 134 to 204 s each on 16 vCPUs (AMD EPYC).", "r²SCAN displacements of hydrogen in our DFT code, 3 runs (270 atoms): 298 to 551 s each on 16 vCPUs (AMD EPYC, Intel Xeon)."]}